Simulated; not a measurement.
{"formula": "Sr3Mn2O6", "space_group": "I4/mmm", "property": "magnetocrystalline anisotropy and orbital moments", "method": {"name": "r²SCAN with spin–orbit coupling, in the projected form, by second variation", "program": "dft", "known_error": "Our tests hardly cover such a crystal, and so don't give its error. r²SCAN has no unique form for spins that can tilt. On 60 random magnets with small cells, in the DFT code but with older PAW data and coarser k-meshes, the spin–orbit part in its multicollinear form, which we trust less, differed from the projected form's by a median of 21%, and had the other sign for 6. In the projected form, second variation came within 10% of self-consistent runs for 56 of the 58 of those that had both."}, "notes": ["None of the insulators with first-row d³ or high-spin d⁵ ions that we set against measurement had a measured anisotropy over 0.3 meV per magnetic atom. Where the calculated one was larger, PBE and r²SCAN have differed by as much as a factor of two or three.", "The anisotropy is for 0 K, and includes the dipolar energy. We haven't tested the orbital moments against measurements.", "An element's sites are numbered as they come in the structure.", "The remaining notes are on the crystal's structure and ground state.", "In our tests on oxides, the gap in r²SCAN with a U missed measured ones by 0.5 eV on average, and was about as often too wide as too narrow.", "r²SCAN+U can choose the wrong magnetic order, or give one to a crystal that really has none."], "caution": "Some of these results are doubtful; see the notes after them.", "structure": {"cell": {"a": 3.807, "c": 20.427}, "sites": [["Sr", "2a", 0, 0, 0], ["Sr", "4e", 0, 0, 0.1843], ["Mn", "4e", 0, 0, 0.4029], ["O", "4e", 0, 0, 0.3045], ["O", "8g", 0, 0.5, 0.0839]], "relaxed_in": "r²SCAN+U (U = 1.7 eV on Mn)", "starting_structure": "a calculated one from the Alexandria database"}, "values": {"anisotropy_constant_MJ_per_m3": 1.23, "anisotropy_energy_meV_per_magnetic_atom": 0.57, "easy_axis": "c", "direction_is_clear_of_the_known_error": null, "orbital_moments_μB": {"spins along c": {"Mn": -0.022}, "spins along [1 −1 0]": {"Mn": -0.002}}}, "ground_state": {"method": "r²SCAN+U", "program": "dft", "energy_above_hull_meV_per_atom": 27, "magnetic_order": "antiferromagnetic"}, "notes_on_the_results": {"notes": ["In the calculated order, spins are opposed in all of the Mn–Mn pairs at 3.81 Å and in all at 3.97 Å. The real crystal's pattern can be another.", "These values may be far off, even in sign, since it is an insulator whose Mn has 4 of one spin's d orbitals, and none of the other's, over 80% full.", "Spin–orbit coupling is added to the collinear state by second variation. In r²SCAN the spin moments within atomic spheres are Mn ±3.00, O1 ±0.15 μB. This calculation leaves out the U, so its moments and gap differ from the ground state's. Without spin–orbit coupling, and on a rough k-mesh, the gap is about 0.8 eV.", "The easiest direction comes out as c. Spins along [1 −1 0] cost 0.57 meV per magnetic atom more, and along [110], the hardest, 0.57. The barrier between the first two is K = 1.23 MJ/m³. The order has less symmetry than the crystal, and this is for the domain whose spins are reversed by the shortest step along [1 −1 1] and kept by that along [111].", "In meV per magnetic atom, the energy along [1 −1 0] less that along c is made of +0.55 from spin–orbit coupling in second variation and +0.02 from the dipolar fields between the atoms (without a sample's shape). Half the change in each element's spin–orbit energy is Sr +0.01, Mn +0.57, O −0.03. That splits what two elements cause together equally between them, and would add up to the first part if second order were exact.", "Orbital moments are means over a site's atoms, projected on orthogonalised (Löwdin) atomic orbitals, in second variation, and positive where parallel to the atom's spin.", "The dipolar part is summed over the spin density of the run without spin–orbit coupling. It leaves out each atom's field on itself, taking an atom to be all the points that lie nearest to it. With touching spheres as the atoms, it would be +0.04 meV per magnetic atom, in place of +0.02.", "In its projected form, r²SCAN sees the spin density only along the direction that is being tested, so a tilt of the spins away from that direction has no exchange field.", "The finest k-mesh has 480 points, with a smearing of 0.05 eV. The directions are compared by their free energies at that smearing. The PAW data and the cutoff, of 594 eV, are the defaults of the DFT code.", "The remaining notes are on the crystal's structure and ground state.", "Another structure of this formula, one built by analogy with a form of Sr₃Co₂O₆, in space group R-3c, lies 23 meV per atom below the crystal.", "In rougher runs, whose k-points may differ, another magnetic order lies only 1.7 meV per Mn above the one that is given, and has a gap in r²SCAN+U that is about 0.8 eV narrower."]}, "run_times": {"this_property": ["r²SCAN single point, 2 runs (22 atoms, spin-polarised): 35 s (36 k-points) and 42 s (60 k-points) on 4 vCPUs (Intel Xeon).", "NumPy and SciPy, dipolar sum over the spin density: 23 s on 4 vCPUs (Intel Xeon).", "r²SCAN single point with force-theorem magnetic anisotropy, continued from the converged state, 2 runs (22 atoms, 60 k-points, spin-polarised): 3.1 min and 10 min (480-point k-mesh for the non-self-consistent bands) on 4 vCPUs (Intel Xeon).", "Together these used 60 vCPU-minutes."]}}